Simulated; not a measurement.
{"formula": "Ba3YSb2O9", "space_group": "P-3m1", "property": "Mössbauer parameters", "of": {"nucleus": "121Sb"}, "method": {"name": "r²SCAN", "program": "dft", "known_error": "In our tests its isomer shifts missed 16 measured ones by 0.5 mm/s on average, and its quadrupole couplings missed 83 measured ones of various elements, three of them Sb's, by 10% in the median."}, "notes": ["The parameters are for atoms at rest. Velocities are for the γ ray of 37.13 keV. The coupling is eQVzz, for the ground level's tabulated quadrupole moment Q of −543 mb (Stone, IAEA, INDC(NDS)-0833, 2021).", "The isomer shift is against InSb, from the density at the nucleus by a straight line that is fitted to the measured shifts of 16 sites. In our tests that line put InSb itself at +0.47 mm/s, and not at zero. How well it ranks similar crystals hasn't been tested.", "Spin–orbit coupling is left out, which can move the gradients at and beside Sb. In our tests it moved some heavy elements' by next to nothing, and Bi's in Bi₂Se₃ by over half."], "caution": "The crystal's structure or ground state is in some doubt; see the notes after the results.", "structure": {"cell": {"a": 5.985, "c": 7.308}, "sites": [["Ba", "1a", 0, 0, 0], ["Ba", "2d", "1/3", "2/3", 0.3282], ["Y", "1b", 0, 0, 0.5], ["Sb", "2d", "1/3", "2/3", 0.8324], ["O", "3e", 0.5, 0, 0], ["O", "6i", 0.1748, 0.8252, 0.6765]], "relaxed_in": "r²SCAN", "starting_structure": "a calculated one from the Alexandria database"}, "values": {"sites": {"Sb": {"isomer_shift_mm_per_s": 2.87, "quadrupole_coupling_mm_per_s": 2.44, "Vzz_1e21_V_per_m2": -5.56, "asymmetry": 0, "Vzz_axis": "along c"}}}, "ground_state": {"method": "r²SCAN", "program": "dft", "energy_above_hull_meV_per_atom": 62, "magnetic_order": "none"}, "notes_on_the_results": {"notes": ["By Löwdin's projections, Sb's valence shell holds 1.16 s and 1.80 p electrons, of which the p orbital along the axis of Vzz holds 0.62 electrons, and the two across it 0.59 each on average. These counts move charge from anions to cations, so they compare only between sites with like neighbours, and to about 0.03 electron. In our tests an imbalance of under 0.2 electron followed the gradient poorly. In a few test crystals an s electron was worth about −19 mm/s of shift, and a p electron +1.", "The remaining notes are on the crystal's structure and ground state.", "The ground state's Fermi level lies about 1.7 eV above a gap of about 1.5 eV, with 1 electron between them for every 15 atoms.", "By the formula's charges, its Sb has a partly filled s shell, so in the real crystal those ions may split into two valences and open a gap. In our tests BaBiO₃, SrBiO₃ and BiO₂ were metals with one Bi site, but had gaps in lower forms with two."]}, "run_times": {"this_property": ["r²SCAN single point with electric field gradients, 2 runs (15 atoms): 7 s (525 k-points) and 11 s (972 k-points) on 16 vCPUs (AMD EPYC).", "r²SCAN single point (15 atoms, 525 k-points): 10 s on 16 vCPUs (AMD EPYC).", "Together these used 7.5 vCPU-minutes."]}}